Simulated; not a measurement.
{"formula": "C10H8N12O2Zn2", "space_group": "C2/c", "property": "relaxed structure and formation energy", "method": {"name": "r²SCAN+rVV10", "program": "dft", "known_error": "On molecular and organic crystals with hydrogen in our tests, none with a Hubbard U, it put 14 formation energies 0.1 eV per atom below their measured enthalpies, and made volumes 5% too small, on average. Its competing phases and elements may have used any of our builds. Put on one zero, their energies agreed within 0.13 meV per atom in nine of ten, but about one magnetic run in fifty ended in another state."}, "notes": ["The hull is built from a list of measured and predicted phases of these elements, in the same method. Most of those were relaxed by a learned potential and then loosely by DFT, which in a few left the potential's cell as it was.", "The formation energy leaves out zero-point energy, which matters with so much hydrogen, and in our tests those of compounds rich in N–H bonds lay 0.06 to 0.19 eV per atom below their measured enthalpies.", "An organic compound can lie far above the hull and still keep, since its bonds change only over high barriers.", "The groups are judged by their atoms' distances, and leave out bonds to metals.", "A label such as C1 counts that element's sites, in the structure's order.", "The formation energy is relative to hcp Zn, graphite, O₂ molecules, N₂ molecules and H₂ molecules.", "Our list of phases has no other structure of this formula, so none was compared.", "The gap in r²SCAN+rVV10 is typically 20 to 30% too narrow, by our tests."], "caution": "Some of these results are doubtful; see the notes after them.", "values": {"formation_energy_eV_per_atom": -0.133, "energy_above_hull_meV_per_atom": 204, "cohesive_energy_eV_per_atom": 4.91, "band_gap_eV": 2.88, "gap_is_direct": true, "least_direct_gap_eV": 2.88, "density_g_per_cm3": 2.24, "volume_Å3_per_atom": 10.02, "magnetic_order": "none", "covalent_groups_of_non_metals_per_formula_unit": {"C8H4N2O2": 1, "CH2N5": 2}, "dimensions_of_bonding": 3, "is_polar": false, "nearest_neighbours_Å": {"N–H": 1.02, "C–H": 1.08, "N–N": 1.28, "C–O": 1.29, "C–N": 1.32, "C–C": 1.38, "Zn–N": 1.94}, "neighbours": {"Zn": "3 N (1 at 1.94 and 2 at 1.97 Å) and 1 O at 1.96 Å [ZnN₃O tetrahedron, angles 102 to 118°]", "C1 and C3": "1 H at 1.08 Å and 2 C at 1.38 to 1.40 Å (C–C–C 120°)", "C2": "3 C (1 at 1.40, 1 at 1.41 and 1 at 1.45 Å)", "C4": "1 O at 1.29 Å, 1 N at 1.32 Å and 1 C at 1.45 Å", "C5": "3 N at 1.34 Å", "O": "1 C at 1.29 Å and 1 Zn at 1.96 Å (C–O–Zn 128°)", "N1, N4 and N5": "1 C at 1.32 to 1.34 Å, 1 N at 1.36 to 1.37 Å (C–N–N 107 to 122°) and 1 Zn at 1.94 to 1.97 Å", "N2 and N3": "2 N at 1.28 to 1.36 Å (109° apart)", "N6": "2 H at 1.02 Å (118° apart) and 1 C at 1.34 Å", "H1 and H2": "1 C at 1.08 Å", "H3": "1 N at 1.02 Å, facing 1 N at 2.08 Å (N–H···N 163°)", "H4": "1 N at 1.02 Å, facing 1 O at 2.12 Å (N–H···O 167°)"}, "shortest_distances_of_other_pairs_Å": {"Zn–Zn": 3.59}, "lowest_mixture_of_other_formulas": [{"formula": "C3H6N6", "space_group": "P2_1/c", "share_of_atoms": 0.588, "formation_energy_eV_per_atom": -0.23}, {"formula": "C", "share_of_atoms": 0.176}, {"formula": "N2", "space_group": "P4_2/mnm", "share_of_atoms": 0.118, "formation_energy_eV_per_atom": -0.047, "structure_is_from": "the Materials Project"}, {"formula": "ZnO", "space_group": "P6_3mc", "share_of_atoms": 0.118, "formation_energy_eV_per_atom": -1.665, "structure_is_from": "the Materials Project"}], "energy_above_that_mixture_meV_per_atom": 204}, "structure": {"cell": {"a": 11.778, "b": 12.369, "c": 10.364, "beta": 115.52}, "sites": [["Zn", "8f", 0.1615, 0.1234, 0.3794], ["C", "8f", 0.0352, 0.3639, 0.8243], ["C", "8f", 0.0378, 0.4414, 0.3246], ["C", "8f", 0.0719, 0.4604, 0.8982], ["C", "8f", 0.0836, 0.3383, 0.3944], ["C", "8f", 0.1555, 0.0334, 0.645], ["O", "8f", 0.1625, 0.3287, 0.5269], ["N", "8f", 0.0462, 0.2483, 0.3187], ["N", "8f", 0.1361, 0.0876, 0.986], ["N", "8f", 0.1402, 0.1378, 0.0956], ["N", "8f", 0.1446, 0.0206, 0.5117], ["N", "8f", 0.1515, 0.0646, 0.1984], ["N", "8f", 0.1736, 0.1281, 0.7144], ["H", "8f", 0.0618, 0.2882, 0.8828], ["H", "8f", 0.127, 0.4609, 0.0131], ["H", "8f", 0.1595, 0.1305, 0.8046], ["H", "8f", 0.1588, 0.1971, 0.6562]], "relaxed_in": "r²SCAN+rVV10", "before_relaxation": {"source": "a measured one from the Crystallography Open Database", "space_group": "C2/c", "cell": {"a": 12.354, "b": 12.473, "c": 10.449, "beta": 116.92}, "sites": [["Zn", "8f", 0.1624, 0.1241, 0.3846], ["C", "8f", 0.036, 0.3674, 0.8245], ["C", "8f", 0.0386, 0.4399, 0.3243], ["C", "8f", 0.0737, 0.4626, 0.8982], ["C", "8f", 0.0855, 0.3371, 0.3935], ["C", "8f", 0.1541, 0.0347, 0.6496], ["O", "8f", 0.1673, 0.3283, 0.5258], ["N", "8f", 0.0475, 0.2475, 0.3194], ["N", "8f", 0.1377, 0.0852, 0.9922], ["N", "8f", 0.1388, 0.135, 0.1003], ["N", "8f", 0.1462, 0.0228, 0.5187], ["N", "8f", 0.1482, 0.0617, 0.2024], ["N", "8f", 0.1699, 0.1288, 0.7186], ["H", "8f", 0.054, 0.302, 0.868], ["H", "8f", 0.125, 0.4624, 0.003], ["H", "8f", 0.158, 0.1289, 0.792], ["H", "8f", 0.163, 0.181, 0.675]]}}, "measured": ["Measured at an unlisted temperature: a = 12.354 Å, b = 12.473 Å, c = 10.449 Å and β = 116.92° (Wang et al., CrystEngComm, 2014; COD 7214228). The relaxed volume is 5.1% smaller. In the measured cell, the relaxed fractional coordinates put every atom but H within 0.08 Å of its measured place, and every H within 0.27 Å. A measured place of H is often rough, above all where it was found with X-rays, which hardly see H and put it too near the atom that it is bonded to."], "notes_on_the_results": {"notes": ["DFT reaches this structure both by itself and after a learned potential has taken the relaxation's first steps. No distortion of lower symmetry was looked for, except any that an order of spins or orbitals brings, so the crystal may be unstable against one.", "Its volume ends 5% smaller than in the measured structure from which it began.", "No moments survive from a start with parallel spins.", "The band gap is direct, at the zone-boundary point k = (0, 1, 0). The conduction bands are as low at a point near k = (0.04, 1, −0.22), to within 0.01 eV. Here k is in the reciprocal axes of the conventional cell."]}, "run_times": {"relaxation_and_ground_state": ["The learned potential PET-MAD, first guess at the structure, which DFT may not use (68 atoms): 28 s on 4 vCPUs (AMD EPYC).", "r²SCAN+rVV10 single point, 3 runs (68 atoms): from 13 s (12 k-points, spin-polarised) to 17 s (64 k-points) on 16 vCPUs (AMD EPYC), summing to 46 s.", "r²SCAN+rVV10 relaxation, 3 runs (68 atoms): from 16 s (16 k-points, 2 steps) to 32 s (12 k-points, 12 steps) on 16 vCPUs (AMD EPYC), summing to 68 s.", "r²SCAN+rVV10 single point with band energies, 3 runs (68 atoms, 16 k-points): from 15 s (bands at 25 k-points) to 29 s (bands at 59 k-points) on 16 vCPUs (AMD EPYC), summing to 61 s.", "Together these used 49 vCPU-minutes."]}}